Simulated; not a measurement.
{"formula": "RbK3(TeO3)2", "space_group": "P321", "property": "electric field gradients and quadrupole couplings", "method": {"name": "r²SCAN", "program": "dft", "known_error": "In our tests on 74 crystals, 83 quadrupole couplings of various elements lay typically 10% from the measured ones, and within 25% four times in five, though small ones can be far off."}, "notes": ["The gradients are for atoms at rest. Vzz is the tensor's principal value of largest size. A coupling is the size of eQVzz/h, for the isotope's tabulated quadrupole moment Q (Stone, IAEA, INDC(NDS)-0833, 2021). A site's number counts its element's sites in the structure's order.", "Spin–orbit coupling is left out, which can move the gradients at and beside Te. In our tests it moved some heavy elements' by next to nothing, and Bi's in Bi₂Se₃ by over half.", "The remaining notes are on the crystal's structure and ground state.", "The gap in r²SCAN is typically 20 to 30% too narrow, by our tests."], "values": {"sites": {"Rb": {"Vzz_1e21_V_per_m2": -5.36, "asymmetry": 0.0, "isotope": "87Rb", "quadrupole_coupling_size_MHz": 17.3, "highest_NQR_line_MHz": 8.65}, "K1": {"Vzz_1e21_V_per_m2": -0.65, "asymmetry": 0.0, "Vzz_axis": "along c", "isotope": "39K", "quadrupole_coupling_size_MHz": 0.942, "highest_NQR_line_MHz": 0.471}, "K2": {"Vzz_1e21_V_per_m2": 0.93, "asymmetry": 0.0, "Vzz_axis": "along c", "isotope": "39K", "quadrupole_coupling_size_MHz": 1.35, "highest_NQR_line_MHz": 0.677}, "Te": {"Vzz_1e21_V_per_m2": -38.4, "asymmetry": 0.0}, "O": {"Vzz_1e21_V_per_m2": 10.5, "asymmetry": 0.1, "isotope": "17O", "quadrupole_coupling_size_MHz": 6.53, "highest_NQR_line_MHz": 1.95}}}, "structure": {"cell": {"a": 6.336, "c": 7.323}, "sites": [["Rb", "1a", 0, 0, 0], ["K", "1b", 0, 0, 0.5], ["K", "2d", "1/3", "2/3", 0.3781], ["Te", "2d", "1/3", "2/3", 0.8424], ["O", "6g", 0.1076, 0.726, 0.7256]], "relaxed_in": "r²SCAN", "starting_structure": "a calculated one from the Open Quantum Materials Database"}, "ground_state": {"method": "r²SCAN", "program": "dft", "energy_above_hull_meV_per_atom": 13, "magnetic_order": "none"}, "run_times": {"this_property": ["r²SCAN single point with electric field gradients (12 atoms, 144 k-points): 23 s on 4 vCPUs (Intel Xeon)."]}}